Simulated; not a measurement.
{"formula": "Tl2CuAsO4", "space_group": "P2_1", "property": "electric field gradients and quadrupole couplings", "method": {"name": "r²SCAN", "program": "dft", "known_error": "In our tests on 74 crystals, 83 quadrupole couplings of various elements lay typically 10% from the measured ones, and within 25% four times in five, though small ones can be far off."}, "notes": ["The gradients are for atoms at rest. Vzz is the tensor's principal value of largest size. A coupling is the size of eQVzz/h, for the isotope's tabulated quadrupole moment Q (Stone, IAEA, INDC(NDS)-0833, 2021). A site's number counts its element's sites in the structure's order.", "Spin–orbit coupling is left out, which can move the gradients at and beside Tl. In our tests it moved some heavy elements' by next to nothing, and Bi's in Bi₂Se₃ by over half.", "We haven't compared a gradient at Tl1 and Tl2 with measurement, so the known error doesn't cover it.", "The remaining notes are on the crystal's structure and ground state.", "r²SCAN binds monovalent Cu in oxides too weakly against divalent Cu and the metal, by about 0.1 eV for each Cu atom in our test against measurement. So it makes Cu₂O unstable against CuO and Cu, though the real one is stable.", "r²SCAN puts Cu's and Ag's filled d levels too high, so such a compound's gap is typically 0.8 to 1.5 eV too narrow, and can close.", "With spin–orbit coupling a gap in r²SCAN is usually too narrow, so it needn't be nearer the real one than the gap without."], "caution": "The crystal's structure or ground state is in some doubt; see the notes after the results.", "structure": {"cell": {"a": 6.283, "b": 5.243, "c": 8.672, "beta": 98.08}, "sites": [["Tl", "2a", 0.1749, -0.0332, 0.1708], ["Tl", "2a", 0.2778, 0.5, 0.5023], ["Cu", "2a", 0.4001, 0.3792, 0.9934], ["As", "2a", 0.2153, 1.003, 0.7658], ["O", "2a", 0.0415, 0.8876, 0.8799], ["O", "2a", 0.1301, 0.959, 0.5751], ["O", "2a", 0.2384, 0.3286, 0.7997], ["O", "2a", 0.5323, 0.3781, 0.1952]], "relaxed_in": "r²SCAN", "starting_structure": "a calculated one from the Materials Project"}, "values": {"sites": {"Tl1": {"Vzz_1e21_V_per_m2": -8.45, "asymmetry": 0.79}, "Tl2": {"Vzz_1e21_V_per_m2": -11.6, "asymmetry": 0.43}, "Cu": {"Vzz_1e21_V_per_m2": -9.31, "asymmetry": 0.31, "Vzz_axis": "towards a neighbouring O", "isotope": "63Cu", "quadrupole_coupling_size_MHz": 49.5, "highest_NQR_line_MHz": 25.1}, "As": {"Vzz_1e21_V_per_m2": 4.87, "asymmetry": 0.62, "isotope": "75As", "quadrupole_coupling_size_MHz": 36.6, "highest_NQR_line_MHz": 19.4}, "O1": {"Vzz_1e21_V_per_m2": 12.5, "asymmetry": 0.21, "isotope": "17O", "quadrupole_coupling_size_MHz": 7.73, "highest_NQR_line_MHz": 2.3}, "O2": {"Vzz_1e21_V_per_m2": 12.2, "asymmetry": 0.14, "isotope": "17O", "quadrupole_coupling_size_MHz": 7.56, "highest_NQR_line_MHz": 2.26}, "O3": {"Vzz_1e21_V_per_m2": 9.94, "asymmetry": 0.71, "isotope": "17O", "quadrupole_coupling_size_MHz": 6.15, "highest_NQR_line_MHz": 1.71}, "O4": {"Vzz_1e21_V_per_m2": 11.7, "asymmetry": 0.62, "isotope": "17O", "quadrupole_coupling_size_MHz": 7.23, "highest_NQR_line_MHz": 2.04}}}, "ground_state": {"method": "r²SCAN", "program": "dft", "energy_above_hull_meV_per_atom": 29, "magnetic_order": "none"}, "notes_on_the_results": {"notes": ["By Löwdin's projections, Cu's d orbitals hold 9.65 electrons, and dxy + dx²−y² − (dxz + dyz)/2 − dz² is +0.28, with z along the axis of Vzz. These counts move charge from anions to cations, so they compare only between sites with like neighbours, and to about 0.03 electron. A positive imbalance makes Vzz more positive, but uneven p orbitals, which aren't counted, often outweigh it.", "The remaining notes are on the crystal's structure and ground state.", "The crystal's relaxation moved far from the starting structure.", "Another structure of this formula, one from the Materials Project in space group P2_1/c, lies 11 meV per atom below the crystal."]}, "run_times": {"this_property": ["r²SCAN single point with electric field gradients (16 atoms, 144 k-points): 13 s on 16 vCPUs (AMD EPYC).", "r²SCAN single point (16 atoms, 144 k-points): 16 s on 16 vCPUs (AMD EPYC).", "Together these used 7.7 vCPU-minutes."]}}